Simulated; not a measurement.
{"formula": "SrIn6", "space_group": "P4/nbm", "property": "relaxed structure and formation energy", "method": {"name": "r²SCAN", "program": "dft", "known_error": "On alloys and other crystals with few anions or none in our tests, it missed measured formation enthalpies by 0.05 eV per atom and volumes by 1.5% on average. Its competing phases and elements may have used any of our builds. Put on one zero, their energies agreed within 0.13 meV per atom in nine of ten, but about one magnetic run in fifty ended in another state."}, "notes": ["A learned potential took the relaxation's first steps, and DFT finished it. No distortion of lower symmetry was looked for, except any that an order of spins or orbitals brings, so the crystal may be unstable against one.", "The hull is built from a list of measured and predicted phases of these elements, in the same method. Most of those were relaxed by a learned potential and then loosely by DFT, which in a few left the potential's cell as it was.", "The states at the Fermi level are averaged over about 0.1 eV.", "A label such as In1 counts that element's sites, in the structure's order.", "The formation energy is relative to fcc Sr (ferromagnetic in r²SCAN, unlike the real metal; the moments lower that metal by about 8 meV per Sr atom) and tetragonal In.", "Our list of phases has no other structure of this formula, so none was compared."], "values": {"formation_energy_eV_per_atom": -0.297, "energy_above_hull_meV_per_atom": 0, "cohesive_energy_eV_per_atom": 2.61, "band_gap_eV": 0.0, "states_at_fermi_level_per_eV_per_atom": 0.35, "unenhanced_sommerfeld_coefficient_mJ_per_K2_per_mol_of_atoms": 0.83, "density_g_per_cm3": 6.5, "volume_Å3_per_atom": 28.34, "magnetic_order": "none", "dimensions_of_bonding": 3, "is_polar": false, "nearest_neighbours_Å": {"In–In": 2.84, "Sr–In": 3.53}, "neighbours": {"Sr": "12 In (4 at 3.53 and 8 at 3.66 Å)", "In1": "5 In (1 at 2.84 and 4 at 2.98 Å) and 4 Sr at 3.66 Å", "In2": "10 In (3 at 2.88 to 2.98 and 7 at 3.44 to 3.53 Å) and 1 Sr at 3.53 Å"}, "lowest_mixture_of_other_formulas": [{"formula": "SrIn4", "space_group": "I4/mmm", "share_of_atoms": 0.714, "formation_energy_eV_per_atom": -0.407, "structure_is_from": "the Materials Project"}, {"formula": "In", "space_group": "Cmce", "share_of_atoms": 0.286, "formation_energy_eV_per_atom": -0.019, "lies_below_the_elements_reference": true, "structure_is_by_analogy": true}], "energy_above_that_mixture_meV_per_atom": 0}, "structure": {"origin_choice": 2, "cell": {"a": 6.746, "c": 8.718}, "sites": [["Sr", "2c", 0.75, 0.25, 0], ["In", "4g", 0.25, 0.25, 0.163], ["In", "8m", 0.0698, 0.9302, 0.3534]], "relaxed_in": "r²SCAN", "before_relaxation": {"source": "a calculated one from the Alexandria database", "space_group": "P4/nbm", "origin_choice": 2, "cell": {"a": 6.79, "c": 8.82}, "sites": [["Sr", "2c", 0.75, 0.25, 0], ["In", "4g", 0.25, 0.25, 0.1629], ["In", "8m", 0.0772, 0.9228, 0.3551]]}}, "notes_on_the_results": {"notes": ["The relaxed crystal is itself among the listed phases, one from Alexandria.", "No moments survive from a start with parallel spins."]}, "run_times": {"relaxation_and_ground_state": ["The learned potential PET-MAD, first guess at the structure, which DFT may not use (14 atoms): 14 s on 4 vCPUs (AMD EPYC).", "r²SCAN single point, 4 runs (14 atoms): from 17 s (96 k-points, light settings) to 31 s (216 k-points) on 4 vCPUs (AMD EPYC), summing to 90 s.", "r²SCAN relaxation (14 atoms, 96 k-points, 6 steps): 13 s on 16 vCPUs (AMD EPYC).", "r²SCAN single point with band energies (14 atoms, 108 k-points, bands at 78 k-points): 15 s on 16 vCPUs (AMD EPYC).", "Together these used 14 vCPU-minutes."]}}